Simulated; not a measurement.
{"formula": "NaVSi2O6", "space_group": "C2/c", "property": "relaxed structure and ground state", "method": {"name": "rVV10", "program": "VASP 6.6.1", "in_general": "The crystal is relaxed with density functional theory in VASP, a plane-wave PAW code, using rVV10, a nonlocal van der Waals functional, with spin. DFT starts from a learned potential's guess (PET-MAD or PET-OMat) where that lies near the starting structure, and from the starting structure too where the guess goes far. A few collinear magnetic orders are tried wherever a moment survives, and the relaxation keeps the starting symmetry unless such an order lowers it. All this is at 0 K, for perfectly ordered crystals, without zero-point energy, spin–orbit coupling or a Hubbard U. VASP gives the energies, forces and stresses, and our own optimiser moves the atoms and the cell, with the stress corrected for the finite cutoff.", "caveats": ["This functional's exchange is a GGA's, which makes a magnetic insulator's gap far too narrow, or closes it. In our test rev-vdW-DF2 gave NiCl₂ 1.0 eV, where HSE06 gave 4.2."]}, "notes": ["This functional's exchange is a GGA's, which makes a magnetic insulator's gap far too narrow, or closes it. In our test rev-vdW-DF2 gave NiCl₂ 1.0 eV, where HSE06 gave 4.2."], "values": {"volume_Å3_per_atom": 10.94, "density_g_per_cm3": 3.43, "formation_energy_eV_per_atom": -2.671, "band_gap_eV": 0.39, "least_direct_gap_eV": 0.39, "magnetic_order": "antiferromagnetic", "net_spin_moment_μB_per_formula_unit": 0.0, "largest_atomic_spin_moment_μB": 1.44}, "structure": {"cell": {"a": 9.761, "b": 8.757, "c": 5.331, "beta": 106.26}, "sites": [["Na", "4e", 0, 0.1972, 0.25], ["V", "4e", 0, 0.5921, 0.25], ["Si", "8f", 0.208, 0.0921, 0.7593], ["O", "8f", 0.1167, 0.4169, 0.1482], ["O", "8f", 0.1364, 0.2588, 0.6876], ["O", "8f", 0.1465, 0.012, 0.9885]], "relaxed_in": "rVV10", "starting_structure": "a measured one from the Crystallography Open Database", "before_relaxation": {"space_group": "C2/c", "cell": {"a": 9.634, "b": 8.741, "c": 5.296, "beta": 106.9}, "sites": [["Na", "4e", 0, 0.1986, 0.25], ["V", "4e", 0, 0.5949, 0.25], ["Si", "8f", 0.2082, 0.0906, 0.7608], ["O", "8f", 0.1153, 0.4205, 0.144], ["O", "8f", 0.139, 0.2569, 0.6946], ["O", "8f", 0.1476, 0.0092, 0.9868]]}}, "measured": ["Measured at 296 K: a = 9.634 Å, b = 8.741 Å, c = 5.296 Å and β = 106.90° (Ohashi et al., Acta Crystallographica C, 1994; COD 2010143). The relaxed volume is 2.5% larger. In the measured cell, the relaxed fractional coordinates put every atom within 0.05 Å of its measured place."], "notes_on_the_results": {"notes": ["Relaxed NaVSi₂O₆: space group C2/c, 20 atoms in the primitive cell, 10.94 Å³ per atom, 3.43 g/cm³", "Neighbours: Na has 8 O (6 at 2.38 to 2.45 and 2 at 2.78 Å). V has 6 O (2 at 1.96, 2 at 2.07 and 2 at 2.11 Å) [VO₆ octahedron, angles 84 to 96°]. Si has 4 O at 1.62 to 1.67 Å [SiO₄ tetrahedron, angles 105 to 117°]. O1 has 1 Si at 1.64 Å, 2 V at 2.07 and 2.11 Å and 1 Na at 2.38 Å. O2 has 1 Si at 1.62 Å, 1 V at 1.96 Å (Si–O–V 146°) and 1 Na at 2.40 Å. O3 has 2 Si at 1.66 and 1.67 Å (139° apart) and 2 Na at 2.45 and 2.78 Å. The shortest Na–Si distance is 3.04 Å, V–V 3.12 Å, Si–Si 3.12 Å, Na–V 3.24 Å and V–Si 3.29 Å.", "Formation energy: −2.671 eV per atom, from bcc Na (space group Im-3m), bcc V (space group Im-3m), Si (space group Fd-3m) and O₂ molecules.", "Magnetism: antiferromagnetic, with no net moment. Spins are opposed in all of the V–V pairs at 3.12 Å. The spins form alternating (001) layers, 2.6 Å apart. The moments within atomic spheres, whose radii are about 0.4 of each atom's shortest bond and so grow with it, are V ±1.44 μB.", "This is the lowest state found from 11 collinear starts. On the structure relaxed from parallel spins, rougher runs with fewer k-points give the states these energies in meV per V, by the share of V–V pairs that are opposed: this order (all at 3.16 Å and all at 5.54 Å), −12.4; all at 3.16 Å and none at 5.54 Å, −12.1; all at 3.16 Å and half at 5.54 Å, −11.9; half at 3.16 Å and half at 5.54 Å, −7.2; parallel, 0. With each relaxed and with the full k-points, this state lies 23 meV per V below parallel spins. The list leaves out further states, from −5.4 up.", "Band gap (rVV10): 0.39 eV, direct, at the zone-boundary point k = (1, 0, 0). The valence bands are as high at a point near k = (0, 0.67, 0), to within 0.01 eV. Here k is in the reciprocal axes of the conventional cell."]}, "run_times": {"this_calculation": ["VASP, rVV10 single point, 19 runs: from 42 s (20 atoms, 45 k-points, light settings) to 10 min (40 atoms, 30 k-points, spin-polarised, light settings) on 32 vCPUs, summing to 78 min.", "The learned potential PET-OMat, finite-difference Hessian to precondition DFT's relaxation, 2 runs (20 atoms): 10 to 11 s each on 4 vCPUs.", "VASP, rVV10 relaxation, 2 runs (20 atoms, 45 k-points, spin-polarised, 4 steps): 5.4 to 7.7 min each on 32 vCPUs (AMD EPYC).", "VASP, rVV10 single point with band energies (20 atoms, 108 k-points, bands at 231 k-points, spin-polarised): 8.8 min on 32 vCPUs (AMD EPYC).", "Together these used 53 vCPU-hours."]}}